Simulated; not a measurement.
{"formula": "PtAsP", "space_group": "P2_13", "property": "surface energy and band edges", "of": {"face": "(1 1 0)", "termination": "As, with Pt2AsP at 0.96 Å beneath it as cut"}, "method": {"name": "r²SCAN on a slab, with HSE06 for the band edges that are marked so", "program": "dft", "known_error": "In our tests on ten faces, ionisation energies were on average 0.4 eV off in HSE06 and 0.8 in r²SCAN, and up to 1.1 and 1.7 too low (MgO), and seven faces' affinities 0.3 and 0.4 eV off on average, and up to 0.9 and 1.2; the surface energy is untested."}, "notes": ["The band edges are the crystal's own, and leave out the face's states in the gap.", "The cut parts a slightly buckled plane of atoms, and a face that ends in the whole plane can have very different values.", "The cut breaks 12.3 Pt–As (2.50 Å) and 4.1 Pt–P (2.41 Å) bonds per nm², for the two new faces together.", "The slab is bare and stoichiometric. A learned potential (PET-OMat) chose its cut and starting positions, from which r²SCAN relaxed it, with its middle held. A reconstruction may have been missed.", "The values leave out spin–orbit coupling."], "structure": {"cell": {"a": 5.866}, "sites": [["Pt", "4a", 0.2591, 0.2591, 0.2591], ["As", "4a", 0.636, 0.636, 0.636], ["P", "4a", 0.8628, 0.8628, 0.8628]], "relaxed_in": "r²SCAN", "starting_structure": "a calculated one from the Materials Project", "slab": {"atoms": 60, "thickness_A": 20.7, "surface_cell": {"a": 5.87, "b": 8.3, "gamma": 90.0}}}, "values": {"surface_energy_J_per_m2": 1.68, "ionisation_energy_eV": 5.2, "electron_affinity_eV": 4.39, "ionisation_energy_hse06_eV": 5.31, "electron_affinity_hse06_eV": 4.19, "gap_at_face_eV": 0.29, "filled_surface_states_above_valence_top_eV": 0.18, "empty_surface_states_below_conduction_bottom_eV": 0.34, "tensile_surface_stress_averaged_over_directions_N_per_m": 1.5, "outer_atoms_move_out_from_slab_middle_A": {"As": -0.01}}, "ground_state": {"method": "r²SCAN", "program": "dft", "energy_above_hull_meV_per_atom": 17, "magnetic_order": "none"}, "notes_on_the_results": {"notes": ["Relaxing forms new As–P bonds of 2.49 Å.", "The remaining notes are on the crystal's structure and ground state.", "At its size, the gap in r²SCAN is typically 20 to 40% too narrow, by our tests, and can be under half the real one."]}, "run_times": {"this_property": ["The learned potential PET-OMat, first guess at the structure, which DFT may not use (12 atoms): 10 s on 4 vCPUs (AMD EPYC).", "The learned potential PET-OMat, screening and relaxations of candidate slabs, 4 runs (at most 128 atoms): from 53 s (1 face) to 4.9 min (8 faces) on 16 vCPUs, summing to 9.1 min.", "r²SCAN relaxation in a fixed cell (24 atoms, 16 k-points, cell with vacuum, 5 steps): 77 s on 4 vCPUs (Intel Xeon Platinum 8488C).", "r²SCAN relaxation in a fixed cell, 9 runs (cell with vacuum): from 21 s (36 atoms, 16 k-points, 5 steps) to 2.9 min (48 atoms, 21 k-points, 6 steps) on 16 vCPUs, summing to 14 min.", "r²SCAN single point, 13 runs: from 19 s (12 atoms, 150 k-points) to 5.5 min (72 atoms, 15 k-points, cell with vacuum) on 4 vCPUs, summing to 24 min.", "r²SCAN single point, 12 runs: from 24 s (48 atoms, 8 k-points, cell with vacuum) to 8.9 min (144 atoms, 28 k-points, cell with vacuum) on 16 vCPUs, summing to 28 min.", "r²SCAN single point (48 atoms, 50 k-points, cell with vacuum): 7 s on one H100 GPU.", "r²SCAN single point with band energies, 4 runs (cell with vacuum): from 52 s (36 atoms, 25 k-points, bands at 28 k-points) to 4.6 min (60 atoms, 20 k-points, bands at 22 k-points) on 16 vCPUs, summing to 13 min.", "r²SCAN single point with band energies (12 atoms, 5×5×5 k-mesh, bands at 1 k-point): 10 s on 4 vCPUs (Intel Xeon Platinum 8488C).", "HSE06 single point with band energies (12 atoms, 5×5×5 k-mesh, bands at 6 k-points): 57 s on 16 vCPUs (AMD EPYC).", "HSE06 single point, 4 runs (cell with vacuum): from 34 s (24 atoms, 9 k-points) to 5.5 min (48 atoms, 8 k-points) on 16 vCPUs (AMD EPYC), summing to 11 min.", "Together these used 22 vCPU-hours and 7 s of an H100.", "These runs were for 6 cuts of its faces together."]}}